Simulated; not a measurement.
{"kind": "a ferroelectric domain wall's energy and its barrier to moving", "material": "HfO₂", "phase": "the polar orthorhombic phase (Pca2₁), with its long axis a, its polar and spacer layers of oxygen stacked along b, and its polar axis c. Its non-polar parent is taken as the cubic fluorite", "condition": "a bulk crystal strained across its polar axis, by +1.5% along a and 0% along b, with c relaxed, as in a film", "wall": "180° wall on (100), with the tetragonal pattern reversed and the polar layers in register", "domains": "B is A under the operation (a,b,−c) about a cation's site of the cubic fluorite. The tetragonal pattern is the oxygen columns' alternating shift along a.", "route": "As the wall moves, the threefold oxygens pass through the cations' plane, into the next tetrahedron along c.", "method": "Plane-wave PAW DFT at 0 K, with no applied field and no zero-point energy, in our DFT code, whose builds are named with the runs below. The main method is r²SCAN+rVV10, on whose forces the structures were relaxed. The periodic cell has 120 sites and two walls, and is 53 Å long. Its first two vectors are the single domain's, and its third was free, under that domain's own stress, so that the energies are enthalpies. The two domains were joined at a plane and relaxed, from 1 start. The learned potential PET-MAD then relaxed 15 shaken or shifted copies of one wall, and DFT tried 1 of the other forms that it found. The step is a climbing elastic band of 7 images, on which one wall moves by 2.65 Å to its next like place, everywhere at once. PET-MAD relaxed 4 starting paths, and DFT 1 of them, with steps that the potential proposed. For those starts and steps, a rough term for long-range electric fields was added to the potential. All that was done again in r²SCAN and PBEsol, each from its own relaxed crystal. The values in LDA and HSE06 are single points on the main method's structures, stretched to each one's own lattice, which tend to agree better than separate relaxations would. Our DFT code's energies are on a 4×4×1 k-mesh through Γ, where the relaxations had it shifted, at a cutoff of 540 eV (510 in HSE06). Its search for lower electronic states was on for each of those points, which were closed shells, without spin. A real wall moves far more easily, by small nuclei and with the help of heat.", "numerical_checks": "In a few early wurtzites and PbTiO₃, VASP's wall energies and barriers on the same structures lay within 3% of these. In 19 walls a search three times as wide changed no energy by over 0.1%, and lowered no barrier by over 3.4 mJ/m² (7%). In short cells of 17 wurtzites and PbTiO₃ the RPA's wall energies lay 3 to 14% over r²SCAN's, and its barriers within 9%. In AgI, CuI and CuBr its energies were 25 to 290% higher, and its barriers up to 41%. In nine fluorites its energies lay within 3%, but for the Pbca wall's, which were about 10 mJ/m² (35 to 71%) lower, and its barriers were up to 54% higher. In longer cells GaN's values moved by under 1%, and the energy and barrier of PbTiO₃'s 90° wall by 1.5 and 11%.", "series": ["The 180° wall on (100), with the tetragonal pattern reversed and the polar layers in register, moving so that the threefold oxygens pass through the cations' plane, into the next tetrahedron along c, in bulk HfO₂ that is strained across its polar axis, changing the strain along a"], "lab_check": "No measured wall energy, barrier or binding energy was found for HfO₂ or ZrO₂, so these values are unchecked. Of the first twelve 180° walls calculated in Hf₀.₅Zr₀.₅O₂, the main method's lowest is the one that is locally Pbca, which is the one that has been imaged (PMC8814215). That is a weak test, since earlier calculations agree. A preprint's line scans find more La at two of HfO₂'s walls than in the domains (arXiv:2603.15041), and our mark, set beforehand, was that La paired with a vacancy binds by over 0.05 eV at more than half of the walls. It does so at four of the six that were calculated, one of them by only 0.07 eV, and the other two give no binding, since the vacancy hops. That too is weak, as it tests only a sign, and our rule for telling a hop was settled after those runs.", "wall_energy_mJ_per_m2": {"r²SCAN+rVV10": 296.1, "r²SCAN": 322.7, "PBEsol": 288.5, "LDA": 281.6, "HSE06": 346.2}, "energy_of_the_higher_form_that_the_plain_join_relaxed_to_mJ_per_m2": {"r²SCAN+rVV10": 309.6, "LDA": 298.4, "HSE06": 353.1}, "barrier_to_one_step_mJ_per_m2": {"r²SCAN+rVV10": 28.3, "r²SCAN": 27.1, "PBEsol": 30.2, "LDA": 36.4, "HSE06": 28.4}, "agreement": "The methods agree on the sign of the wall's energy, and span 19% of the largest value. The methods agree on the sign of the barrier, and span 26% of the largest value.", "frame": "The wall lies in the xy plane, with the domain A above it and B below, and a step moves it upwards, so that B grows. From the non-polar parent, A's cations are shifted against its anions towards +x, and B's towards −x, and at a 90° wall both towards +z as well. A row is a line of atoms along x.", "in_r²SCAN+rVV10": {"single_domain": {"lattice_Å": {"a": 5.31, "b": 5.018, "c": 5.023}, "tensile_stress_GPa": {"a": 5.3, "b": 1.7, "c": 0.0}, "change_of_polarisation_as_the_wall_passes_by_Berry_phases_µC_per_cm2": 138.3}, "expansion_across_the_wall_pm": -6, "offset_of_A's_cation_lattice_from_B's_along_x_and_y_pm": [-22, 0], "rows_across_the_wall": {"columns": "element, height above the wall (Å), shift along x (Å) from the middle of its four cations in the cubic parent", "rows": ["O -8.0 0.572", "O -8.0 -0.007", "O -5.3 0.584", "O -5.3 -0.008", "O -2.7 0.645", "O -2.7 -0.020", "O 0.0 -1.256", "O 0.0 0.000", "O 2.7 -0.645", "O 2.7 0.020", "O 5.3 -0.584", "O 5.3 0.008", "O 8.0 -0.572", "O 8.0 0.007"]}, "bonds_and_charges": {"about": "An ion's neighbours are the counter-ions within 1.27 times the mean of its three shortest bonds.", "in_a_domain": {"Hf": {"ions_by_number_of_neighbours": {"7": 4}, "shortest_mean_longest_bond_Å": [2.03, 2.151, 2.262], "least_and_most_Bader_charge": [2.73, 2.73]}, "O": {"least_and_most_Bader_charge": [-1.37, -1.36]}}, "within_2.9_Å_of_the_wall": {"O": {"least_and_most_Bader_charge": [-1.38, -1.35]}, "Hf": {"ions_by_number_of_neighbours": {"7": 4}, "shortest_mean_longest_bond_Å": [2.017, 2.161, 2.315], "least_and_most_Bader_charge": [2.73, 2.73]}}, "the_same_at_the_top_of_the_step": {"O": {"least_and_most_Bader_charge": [-1.37, -1.35]}, "Hf": {"ions_by_number_of_neighbours": {"6": 1, "7": 3}, "shortest_mean_longest_bond_Å": [2.003, 2.152, 2.295], "least_and_most_Bader_charge": [2.72, 2.73]}}}, "step": {"wall's_area_in_the_cell_Å2": 25.2, "images'_energies_meV": [0, 16, 45, 38, 29, 37, 45, 16, 0], "share_of_the_step's_dipole_by_formal_charges": [0.0, 0.12, 0.29, 0.41, 0.51, 0.61, 0.72, 0.9, 1.0], "furthest_move": "O, by 0.71 Å", "order": "The cell's 2 moving rows go partly out of step.", "field_that_would_tilt_every_image_below_the_start_to_first_order_MV_per_cm": 2.6}}, "in_r²SCAN": {"lattice_Å": {"a": 5.325, "b": 5.03, "c": 5.04}, "tensile_stress_GPa": {"a": 5.0, "b": 1.5, "c": 0.0}, "change_of_polarisation_as_the_wall_passes_by_Berry_phases_µC_per_cm2": 142.1}, "in_PBEsol": {"lattice_Å": {"a": 5.307, "b": 5.018, "c": 5.02}, "tensile_stress_GPa": {"a": 5.1, "b": 1.6, "c": 0.0}, "change_of_polarisation_as_the_wall_passes_by_Berry_phases_µC_per_cm2": 137.8}, "band_edges": {"about": "On the k-mesh, with the potentials lined up in the middles of the domains.", "r²SCAN+rVV10": {"gap_of_a_single_domain_eV": 4.979, "gap_of_the_cell_with_walls_eV": 4.667, "shifts_of_its_valence_and_conduction_edges_eV": [0.23, -0.08]}, "HSE06": {"gap_of_a_single_domain_eV": 6.105, "gap_of_the_cell_with_walls_eV": 5.799, "shifts_of_its_valence_and_conduction_edges_eV": [0.23, -0.07]}}, "structure_in_r²SCAN+rVV10": {"about": "The atoms within 5.5 Å of the plane where the domains were joined, in Å.", "cell": [[5.023, 0.0, 0.0], [0.0, 5.018, 0.0], [-0.078, -0.097, 52.972]], "atoms": ["Hf 0.105 -0.082 -5.101", "Hf 2.612 2.604 -5.455", "O 1.352 3.564 -3.871", "O 3.864 3.573 -4.047", "O -0.561 0.891 -3.299", "O 1.938 0.896 -4.584", "Hf 0.111 2.608 -2.450", "Hf 2.614 -0.085 -2.804", "O 1.343 4.000 -1.254", "O 3.855 3.952 -1.385", "O -0.466 1.671 -0.598", "O 1.972 1.652 -1.955", "Hf 0.128 -0.104 0.181", "Hf 2.603 2.594 -0.163", "O 1.247 3.358 1.329", "O 3.758 3.683 1.329", "O 0.254 0.755 2.074", "O 2.239 0.755 0.584", "Hf -0.109 2.594 2.821", "Hf 2.365 -0.104 2.477", "O 1.150 4.000 3.912", "O 3.661 3.952 4.043", "O 0.521 1.652 4.614", "O 2.960 1.671 3.256", "Hf -0.120 -0.085 5.463", "Hf 2.383 2.608 5.108"]}, "run_times": ["r²SCAN+rVV10 relaxation of the unit cell in our DFT code, with starts or steps proposed by the learned potential PET-MAD, and its Berry phases, 2 runs (12 atoms): 73 to 93 s each on 8 vCPUs (AMD EPYC).", "r²SCAN+rVV10 relaxations and elastic bands of a clean wall in our DFT code, with starts or steps proposed by the learned potential PET-MAD and a rough term for long-range fields (120 atoms): 3,565 s on 16 vCPUs (Intel Xeon).", "r²SCAN+rVV10 single points in our DFT code, with a search for lower electronic states (120 atoms): 2,057 s on 16 vCPUs (Intel Xeon).", "LDA relaxation of the unit cell in our DFT code, with starts or steps proposed by the learned potential PET-MAD, and its Berry phases, 2 runs (12 atoms): 55 to 76 s each on 8 vCPUs (AMD EPYC, Intel Xeon).", "LDA single points in our DFT code, with a search for lower electronic states (120 atoms): 608 s on 16 vCPUs (Intel Xeon).", "HSE06 relaxation of the unit cell in our DFT code, with starts or steps proposed by the learned potential PET-MAD, 2 runs (12 atoms): 63 to 88 s each on 8 vCPUs (AMD EPYC, Intel Xeon).", "HSE06 single points in our DFT code, with a search for lower electronic states (120 atoms): 6,329 s on 32 vCPUs (AMD EPYC).", "r²SCAN relaxation of the unit cell in our DFT code, with starts or steps proposed by the learned potential PET-MAD, and its Berry phases, 2 runs (12 atoms): 61 to 126 s each on 8 vCPUs (AMD EPYC, Intel Xeon).", "r²SCAN relaxations and elastic bands of a clean wall in our DFT code, with starts or steps proposed by the learned potential PET-MAD and a rough term for long-range fields (120 atoms): 2,760 s on 16 vCPUs (Intel Xeon 6975P-C).", "r²SCAN single points in our DFT code, with a search for lower electronic states (120 atoms): 1,801 s on 16 vCPUs (Intel Xeon).", "PBEsol relaxation of the unit cell in our DFT code, with starts or steps proposed by the learned potential PET-MAD, and its Berry phases, 2 runs (12 atoms): 63 to 94 s each on 8 vCPUs (AMD EPYC).", "PBEsol relaxations and elastic bands of a clean wall in our DFT code, with starts or steps proposed by the learned potential PET-MAD and a rough term for long-range fields (120 atoms): 2,092 s on 16 vCPUs (AMD EPYC).", "PBEsol single points in our DFT code, with a search for lower electronic states (120 atoms): 482 s on 16 vCPUs (AMD EPYC)."]}